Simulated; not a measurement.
{"formula": "SmPtGe", "space_group": "Pmmn", "property": "electric field gradients and quadrupole couplings", "method": {"name": "r²SCAN", "program": "our DFT code", "known_error": "These runs use's own PAW data, which differ from the ground state's."}, "notes": ["The gradients are for atoms at rest. Vzz is the tensor's principal value of largest size. A coupling is the size of eQVzz/h, for the isotope's tabulated quadrupole moment Q (Stone, IAEA, INDC(NDS)-0833, 2021). A site's number counts its element's sites in the structure's order.", "Spin–orbit coupling is left out, which can move the gradients at and beside Pt. In our tests it moved some heavy elements' by next to nothing, and Bi's in Bi₂Se₃ by over half.", "In our tests on five metals of lanthanides with 4f in the core, each relaxed in both codes, our DFT code's and VASP's gradients at atoms other than the lanthanide and Pt differed by up to a quarter, and small ones and their asymmetries by more.", "Any hyperfine field from the 4f moments of Sm is left out.", "The remaining notes are on the crystal's structure and ground state.", "Sm is calculated as trivalent, with its 4f electrons held in the core, so their moment and levels are left out. Its PAW file is pslibrary's, regenerated with an added f projector that was set by agreement with VASP.", "The ground state's values with spin–orbit coupling are our DFT code's without it, plus the changes that VASP finds in r²SCAN, since our DFT code can't add it with our PAW files that hold 4f electrons in the core."], "caution": "Some of these results are doubtful; see the notes after them.", "structure": {"origin_choice": 2, "cell": {"a": 4.422, "b": 14.402, "c": 7.59}, "sites": [["Sm", "2a", 0.25, 0.25, 0.2032], ["Sm", "2b", 0.25, 0.75, 0.208], ["Sm", "4e", 0.25, 0.0026, 0.29], ["Pt", "4e", 0.25, 0.1411, 0.5783], ["Pt", "4e", 0.25, 0.5988, 0.9173], ["Ge", "4e", 0.25, 0.1005, 0.9094], ["Ge", "4e", 0.25, 0.6552, 0.5888]], "relaxed_in": "r²SCAN", "starting_structure": "a calculated one from the Materials Project"}, "values": {"sites": {"Sm1": {"Vzz_1e21_V_per_m2": null}, "Sm2": {"Vzz_1e21_V_per_m2": null}, "Sm3": {"Vzz_1e21_V_per_m2": null}, "Pt1": {"Vzz_1e21_V_per_m2": 40.9, "asymmetry": 0.17, "Vzz_axis": "at 88° to its shortest bond (to Ge)"}, "Pt2": {"Vzz_1e21_V_per_m2": 18.0, "asymmetry": 0.33, "Vzz_axis": "along b (towards a neighbouring Ge)"}, "Ge1": {"Vzz_1e21_V_per_m2": 5.4, "asymmetry": 0.15, "isotope": "73Ge", "quadrupole_coupling_size_MHz": 25.6, "highest_NQR_line_MHz": 4.25}, "Ge2": {"Vzz_1e21_V_per_m2": 8.35, "asymmetry": 0.31, "isotope": "73Ge", "quadrupole_coupling_size_MHz": 39.6, "highest_NQR_line_MHz": 6.55}}}, "ground_state": {"method": "r²SCAN", "program": "our DFT code", "energy_above_hull_meV_per_atom": 0, "magnetic_order_without_4f_moments": "none"}, "notes_on_the_results": {"notes": ["In 10²¹ V/m², Vzz comes out as +1.15 (asymmetry 0.50) at Sm1, −2.43 (asymmetry 0.11) at Sm2 and +3.55 (asymmetry 0.44) at Sm3. That isn't given as a value, since the 4f electrons are frozen as a round shell, which leaves out their own gradient.", "By Löwdin's projections in our DFT code, Pt1's d orbitals hold 9.00 electrons, and dxy + dx²−y² − (dxz + dyz)/2 − dz² is −0.08, with z along the axis of Vzz; Pt2's d orbitals hold 8.97 electrons, and dxy + dx²−y² − (dxz + dyz)/2 − dz² is −0.04, with z along the axis of Vzz. These counts move charge from anions to cations, so they compare only between sites with like neighbours, and to about 0.03 electron. A positive imbalance makes Vzz more positive, but uneven p orbitals, which aren't counted, often outweigh it.", "The gradient at Pt1 and Pt2 is what is left of large parts that cancel.", "At Ge1 and Ge2, a coarser mesh of k-points may change the gradient by up to a quarter, or by 0.04 × 10²¹ V/m² where it is small.", "We haven't compared a gradient at Pt1 and Pt2 with measurement, so the known error doesn't cover it."]}, "run_times": {"this_property": ["Our DFT code, r²SCAN single point with electric field gradients (24 atoms, 396 k-points): 70 s on 16 vCPUs (Intel Xeon).", "Our DFT code, r²SCAN single point with electric field gradients on a coarser k-mesh as a check (24 atoms, 210 k-points): 3.7 min on 4 vCPUs (Intel Xeon).", "Our DFT code, r²SCAN single point (24 atoms, 210 k-points): 50 s on 16 vCPUs (Intel Xeon).", "Together these used 47 vCPU-minutes."]}}